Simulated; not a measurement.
{"series": "added I (2 for each (1×1) cell), on bare (100) faces of the class: group IV", "what_changes": "the material, and with it the slab's cell and thickness", "about": "These values are gathered from the members' own records, and the series may have further members that aren't given here. A pair of members is compared in the methods that have both. The methods disagree on it if two put it in opposite orders, each by more than any stated margin, and it's otherwise too close to tell if one is within that margin. Signs are counted likewise. A percentage is null where the mean size is within the margin. Agreement between methods doesn't show that they're right.", "quantities": [{"quantity": "the mean energy of 1/2 I₂(g) → I(surface), in eV", "methods_and_checks": ["r²SCAN+rVV10, on the lowest structures that a search on learned potentials and DFT's relaxations found. A mean or a change counts from the starting surface. RPBE, rev-vdW-DF2 and HSE06 are single points on the r²SCAN+rVV10 structures and lattice, and of those only rev-vdW-DF2 has dispersion. The cell keeps the untreated lattice, so a modified layer can be strained. Energies have no zero-point, thermal or spin–orbit terms, and none is a barrier. Against measurements, r²SCAN+rVV10 overbound atoms on metals by a mean 12% of their bonds (28% for halogens), where RPBE erred by 5%, and its shifts of levels were off by 38%. Both missed our marks. No binding energy was checked on a semiconductor."], "members": [{"member": "bare Ge(100), with buckled dimers (p(2×2)), at 12.5 per nm²", "note": "Back bonds broken in the cell: 13. Added atoms that lie beneath a neighbour: 3. Atoms other than H, N, O, S and halogens that lie over 1.2 Å from the starting places that they best match: 5 Ge (up to 7.2 Å; 5 lifted by over 1.5 Å, and at most 5.6). New bonds among the surface's own atoms: 1 Ge–Ge. DFT also reached a lower structure, which doesn't count, as an endless chain or sheet (Ge₄I₈ in the cell) had come off it. The lowest that doesn't count lies 0.15 eV a cell below this one (under 1% of the first reaction's size).", "r²SCAN+rVV10": -1.03, "RPBE": -0.6, "rev-vdW-DF2": -1.01, "HSE06": -0.77}, {"member": "bare Si(100), with buckled dimers (p(2×2)), at 13.5 per nm²", "note": "Back bonds broken in the cell: 9. Added atoms that lie beneath a neighbour: 0. Atoms other than H, N, O, S and halogens that lie over 1.2 Å from the starting places that they best match: 3 Si (up to 6.0 Å; 3 lifted by over 1.5 Å, and at most 5.4). New bonds among the surface's own atoms: 4 Si–Si. Of the added I, two lie only 3.26 Å apart, against 2.67 in I₂(g). That is beyond our limit for a bond, and they may be partly bonded or only crowded. DFT also reached a lower structure, which doesn't count, as Si₂I₅ had come off it. The lowest that doesn't count lies 0.55 eV a cell below this one (3% of the first reaction's size).", "r²SCAN+rVV10": -1.1, "RPBE": -0.53, "rev-vdW-DF2": -1.0, "HSE06": -0.82}], "agreement": {"margin": 0.03, "all methods": {"on_each_member's_sign": {"agree": 2, "disagree": 0}, "on_each_pair's_order": {"agree": 0, "disagree": 1}}, "RPBE against r²SCAN+rVV10": {"on_each_member's_sign": {"agree": 2, "disagree": 0}, "on_each_pair's_order": {"agree": 0, "disagree": 1}, "mean_difference": 0.5, "mean_absolute_difference_as_percent_of_the_mean_size": 46.9, "mean_absolute_difference_in_changes_between_members_as_percent_of_their_mean_size": 200.0}, "rev-vdW-DF2 against r²SCAN+rVV10": {"on_each_member's_sign": {"agree": 2, "disagree": 0}, "on_each_pair's_order": {"agree": 0, "disagree": 0, "too_close_to_tell": 1}, "mean_difference": 0.06, "mean_absolute_difference_as_percent_of_the_mean_size": 5.6, "mean_absolute_difference_in_changes_between_members_as_percent_of_their_mean_size": 114.3}, "HSE06 against r²SCAN+rVV10": {"on_each_member's_sign": {"agree": 2, "disagree": 0}, "on_each_pair's_order": {"agree": 1, "disagree": 0}, "mean_difference": 0.27, "mean_absolute_difference_as_percent_of_the_mean_size": 25.4, "mean_absolute_difference_in_changes_between_members_as_percent_of_their_mean_size": 28.6}}}, {"quantity": "the rise of the vacuum level over the slab's inside, in eV", "methods_and_checks": ["r²SCAN+rVV10, on the lowest structures that a search on learned potentials and DFT's relaxations found. A mean or a change counts from the starting surface. RPBE, rev-vdW-DF2 and HSE06 are single points on the r²SCAN+rVV10 structures and lattice, and of those only rev-vdW-DF2 has dispersion. The cell keeps the untreated lattice, so a modified layer can be strained. Energies have no zero-point, thermal or spin–orbit terms, and none is a barrier. Against measurements, r²SCAN+rVV10 overbound atoms on metals by a mean 12% of their bonds (28% for halogens), where RPBE erred by 5%, and its shifts of levels were off by 38%. Both missed our marks. No binding energy was checked on a semiconductor. A rebuilt layer's shift of levels depends on the structure that its search ended in, which all the methods share. In 76 such layers a second search moved it by a mean 22% (0.24 eV) in r²SCAN+rVV10, and by up to 2 eV, with a change of sign. It moved 78 plain overlayers' shifts by a mean 4%, and seven of those by 0.05 to 0.5 eV."], "members": [{"member": "bare Ge(100), with buckled dimers (p(2×2)), at 12.5 per nm²", "r²SCAN+rVV10": 1.07, "RPBE": 1.07, "rev-vdW-DF2": 1.05, "HSE06": 1.25}, {"member": "bare Si(100), with buckled dimers (p(2×2)), at 13.5 per nm²", "r²SCAN+rVV10": 0.13, "RPBE": 0.13, "rev-vdW-DF2": 0.19, "HSE06": 0.16}], "agreement": {"margin": 0.03, "all methods": {"on_each_member's_sign": {"agree": 2, "disagree": 0}, "on_each_pair's_order": {"agree": 1, "disagree": 0}}, "RPBE against r²SCAN+rVV10": {"on_each_member's_sign": {"agree": 2, "disagree": 0}, "on_each_pair's_order": {"agree": 1, "disagree": 0}, "mean_difference": 0.0, "mean_absolute_difference_as_percent_of_the_mean_size": 0.0, "mean_absolute_difference_in_changes_between_members_as_percent_of_their_mean_size": 0.0}, "rev-vdW-DF2 against r²SCAN+rVV10": {"on_each_member's_sign": {"agree": 2, "disagree": 0}, "on_each_pair's_order": {"agree": 1, "disagree": 0}, "mean_difference": 0.02, "mean_absolute_difference_as_percent_of_the_mean_size": 6.7, "mean_absolute_difference_in_changes_between_members_as_percent_of_their_mean_size": 8.5}, "HSE06 against r²SCAN+rVV10": {"on_each_member's_sign": {"agree": 2, "disagree": 0}, "on_each_pair's_order": {"agree": 1, "disagree": 0}, "mean_difference": 0.105, "mean_absolute_difference_as_percent_of_the_mean_size": 17.5, "mean_absolute_difference_in_changes_between_members_as_percent_of_their_mean_size": 16.0}}}]}